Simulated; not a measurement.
{"property": "migration barrier, by several methods", "host": "GeO2", "host_structure": "rutile", "defect": "interstitial Na", "charge": 1, "unpaired_electrons": 0, "definition": "The highest point of the lowest path that was found on which the guest can travel without end in at least one direction, counted from the defect's lowest form (a form is a relaxed local minimum), at a fixed charge and spin. As for diffusion in equilibrium, the path needn't pass through that form, though a guest that starts there has to get out of it first. The guest may take a host atom's site while that atom stays beside it (within 3.3 Å for the lowest form, unless the path has a lower one, and about 4.7 Å on the way, or 0.3 Å more in the larger cell). It leaves out the energy to form the defect, and any trapping at others. That path is r²SCAN's, for travel along [0 0 1]. Only this charge was tried. It needn't be the stable one at a given Fermi level.", "in_every_method": "The structures are r²SCAN's, in fixed supercells on the host's r²SCAN lattice, and the other methods' values are at those. A method shares the doubts of those that it builds on. There is no zero-point, thermal or spin–orbit term, and the two functionals have no added dispersion term. The values are for supercells with no spin polarisation, and a state with opposite moments on two parts of the defect can be lower. A charged cell has a uniform background, and no correction, which would nearly cancel in a barrier.", "check_against_measurements": "The only measured barriers of interstitials in oxides were of H, Li and He in TiO₂, SnO₂ and In₂O₃. The methods agreed far better with each other than with those. The search can miss a lower form or path, which no later method would mend, and a measured barrier can include trapping or be along a harder direction.", "methods": [{"method": "r²SCAN", "program": "dft", "how": "Plane-wave PAW DFT, on the host's r²SCAN lattice, with the supercell fixed and all atoms free. Forms were relaxed from many starts and joined by climbing-image elastic bands, in r²SCAN at 420 eV, in 96 sites with one mean-value k-point. The search then went on from its low forms and hops in 288 sites with one mean-value k-point. In all it took 51 relaxations and 31 bands in r²SCAN. r²SCAN's barrier is from single points on the deciding structures, at 520 eV with 2×2×2 k-points. Those runs were made earlier, and aren't among the times below.", "known_error": "It missed 5 measured barriers in oxides by 0.42 eV on average (at worst 1.16 too low).", "barrier_eV": 0.23}, {"method": "HSE06", "program": "dft", "how": "r²SCAN's value, plus the change from r²SCAN to HSE06 in self-consistent single points, in 96 sites at 520 eV with one mean-value k-point.", "known_error": "It missed 5 measured barriers in oxides by 0.44 eV on average (at worst 1.17 too low).", "barrier_eV": 0.21}, {"method": "RPA+ on r²SCAN's orbitals", "program": "dft", "how": "r²SCAN's value, plus the change from r²SCAN to exact exchange with random-phase correlation and a local short-range correction, evaluated once on r²SCAN's orbitals. That is for the whole cell of 96 sites at 500 eV, without the cores' correlation, at the one k-point (½, ½, 0).", "known_error": "It missed 5 measured barriers in oxides by 0.47 eV on average (at worst 1.16 too low). Another k-point moved its change by up to 0.24 eV in a test with a small gap, and by 0.03 or less in four others.", "barrier_eV": 0.22, "each_run_with_its_scf": ["27.7 minutes on 32 vCPUs, with 27 GiB", "26.6 minutes on 32 vCPUs, with 27 GiB"]}, {"method": "RPA+ on HSE06's orbitals", "program": "dft", "how": "HSE06's value, plus the change from HSE06 to exact exchange with random-phase correlation and a local short-range correction, evaluated once on HSE06's orbitals. That is for the whole cell of 96 sites at 500 eV, without the cores' correlation, at the one k-point (½, ½, 0).", "known_error": "It missed 5 measured barriers in oxides by 0.47 eV on average (at worst 1.16 too low). Other k-points moved its change by up to 0.05 eV in five hops in Si and Ge.", "barrier_eV": 0.22, "each_run_with_its_scf": ["32.7 minutes on 32 vCPUs, with 39 GiB", "38.5 minutes on 32 vCPUs, with 39 GiB"]}, {"method": "CCSD(T) embedded in RPA+", "program": "dft", "how": "The value in RPA+ on HSE06's orbitals, plus the change when coupled cluster with singles, doubles and perturbative triples replaces it for 56 electrons on and around 1 Na and 6 O, in the same cell and at the same k-point. It keeps about 8 to 11 virtual natural orbitals for each occupied one, with an MP2 correction for more. The rest of the crystal stays in RPA+.", "known_error": "It missed 5 measured barriers in oxides by 0.46 eV on average (at worst 1.13 too low). A larger region or more virtual orbitals moved it by up to 0.03 eV in five simple closed-shell hops.", "barrier_eV": 0.22, "each_run_with_its_scf_and_rpa": ["78.0 minutes on 32 vCPUs, with 39 GiB", "72.4 minutes on 32 vCPUs, with 39 GiB"]}], "warnings_in_those_runs": {"correlation_precision": "With these settings, the correlated method runs partly below double precision."}, "structures": {"about": "r²SCAN's places in the smaller cell, in Å, of the atoms near the change, at the minimum and then at the saddle, where like atoms are paired by nearness. The saddle needn't lie beside the minimum, so the arrows needn't show a single hop, and an atom's periodic image may be nearer to the guest than the place that is shown. A star marks CCSD(T)'s region.", "unit_cell_ang": [[4.41, 0.0, 0.0], [0.0, 4.41, 0.0], [0.0, 0.0, 2.87]], "supercell_ang": [[0.0, 8.821, 5.74], [8.821, 0.0, -5.74], [0.0, 8.821, -5.74]], "atoms": ["Na* 0.00 0.00 0.00 → 0.00 0.00 -0.72", "O* 1.06 1.61 0.00 → 0.98 1.54 -0.01", "O* -1.06 -1.61 0.00 → -0.99 -1.54 -0.01", "O* 1.37 -0.84 -1.38 → 1.54 -0.98 -1.42", "O* -1.37 0.83 -1.38 → -1.55 0.98 -1.42", "O* -1.37 0.83 1.38 → -1.33 0.82 1.36", "O* 1.37 -0.84 1.38 → 1.32 -0.82 1.36", "Ge 2.44 0.00 0.00 → 2.40 -0.03 0.01", "Ge -2.44 0.00 0.00 → -2.41 0.03 0.01", "Ge -0.04 -2.31 -1.44 → -0.03 -2.41 -1.44", "Ge 0.04 2.31 -1.44 → 0.03 2.41 -1.44", "O 0.86 1.36 -2.84 → 0.81 1.33 -2.79", "O -0.86 -1.36 -2.84 → -0.82 -1.33 -2.79", "Ge -0.04 -2.31 1.44 → -0.03 -2.24 1.43", "Ge 0.04 2.31 1.44 → 0.02 2.24 1.43", "Ge 2.19 -0.01 -2.86 → 2.23 -0.03 -2.87", "Ge -2.19 0.01 -2.86 → -2.24 0.03 -2.87", "O -0.86 3.08 0.00 → -0.86 3.11 0.01", "O 0.86 -3.08 0.00 → 0.85 -3.12 0.01", "O 0.86 1.36 2.84 → 0.85 1.35 2.86", "O -0.86 -1.36 2.84 → -0.86 -1.35 2.86"]}, "run_times": ["r²SCAN single point, in the DFT code, 2 runs (97 atoms): 10 to 11 s each on 16 vCPUs (AMD EPYC).", "HSE06 single point, in the DFT code, 2 runs (97 atoms): 43 to 44 s each on 16 vCPUs (AMD EPYC).", "RPA+ single point on r²SCAN's orbitals, in the DFT code, 2 runs (97 atoms): 1,600 to 1,666 s each on 32 vCPUs (AMD EPYC).", "RPA+ single point on HSE06's orbitals, in the DFT code, 2 runs (97 atoms): 1,962 to 2,310 s each on 32 vCPUs (AMD EPYC).", "CCSD(T) within RPA+ single point on HSE06's orbitals, in the DFT code, 2 runs (97 atoms): 4,343 to 4,684 s each on 32 vCPUs (AMD EPYC)."]}